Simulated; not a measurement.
{"formula": "LuRhSn", "space_group": "P-62m", "property": "relaxed structure and formation energy", "method": {"name": "r²SCAN", "program": "dft", "known_error": "On alloys and other crystals with few anions or none in our tests, it missed measured formation enthalpies by 0.05 eV per atom and volumes by 1.5% on average. Its competing phases and elements may have used one too. Put on one zero, their energies agreed within 0.13 meV per atom in nine of ten, but about one magnetic run in fifty ended in another state."}, "notes": ["A learned potential took the relaxation's first steps, and DFT finished it. No distortion of lower symmetry was looked for, except any that an order of spins or orbitals brings, so the crystal may be unstable against one.", "The values with spin–orbit coupling rest on a further run, with no atom moved. All the others leave it out.", "The hull is built from a list of measured and predicted phases of these elements, in the same method. Most of those were relaxed by a learned potential and then loosely by DFT, which in a few left the potential's cell as it was.", "In our tests the cohesive energies of 22 transition metals missed by 0.4 eV per atom on average, and a compound carries its elements' errors in proportion.", "The states at the Fermi level are averaged over about 0.1 eV.", "A label such as Rh1 counts that element's sites, in the structure's order.", "The formation energy is relative to hcp Lu (ferromagnetic in r²SCAN, unlike the real metal; the moments lower it by about 25 meV per atom), fcc Rh and grey Sn.", "r²SCAN puts grey tin, the reference for Sn, about 0.1 eV per atom too far below white tin, the metal (against the real difference in Mehl et al., arXiv:2010.07168). So a metal's formation energy can be about 0.1 eV too high for each Sn atom, as our fit to measured intermetallics also finds, with a wide scatter. That changes its energy above the hull only where elemental Sn is a competing phase."], "caution": "Some of these results are doubtful; see the notes after them.", "structure": {"cell": {"a": 7.554, "c": 3.645}, "sites": [["Lu", "3f", 0.4005, 0, 0], ["Rh", "1a", 0, 0, 0], ["Rh", "2d", "1/3", "2/3", 0.5], ["Sn", "3g", 0.7321, 0, 0.5]], "relaxed_in": "r²SCAN", "before_relaxation": {"source": "a calculated one from the Materials Project", "space_group": "P-62m", "cell": {"a": 7.515, "c": 3.683}, "sites": [["Lu", "3f", 0.402, 0, 0], ["Rh", "1a", 0, 0, 0], ["Rh", "2d", "1/3", "2/3", 0.5], ["Sn", "3g", 0.7331, 0, 0.5]]}}, "values": {"formation_energy_eV_per_atom": -0.924, "energy_above_hull_meV_per_atom": 0, "cohesive_energy_eV_per_atom": 5.27, "band_gap_eV": 0.0, "states_at_fermi_level_per_eV_per_atom": 0.53, "unenhanced_sommerfeld_coefficient_mJ_per_K2_per_mol_of_atoms": 1.26, "density_g_per_cm3": 10.97, "volume_Å3_per_atom": 20.01, "magnetic_order": "none", "formation_energy_with_spin_orbit_eV_per_atom": -0.923, "band_gap_with_spin_orbit_eV": 0.0, "states_at_fermi_level_with_spin_orbit_per_eV_per_atom": 0.54, "dimensions_of_bonding": 3, "is_polar": false, "nearest_neighbours_Å": {"Rh–Sn": 2.72, "Lu–Rh": 2.94}, "neighbours": {"Lu": "5 Rh (4 at 2.94 and 1 at 3.03 Å) and 6 Sn (2 at 3.10 and 4 at 3.23 Å)", "Rh1": "6 Sn at 2.72 Å and 3 Lu at 3.03 Å", "Rh2": "3 Sn at 2.80 Å and 6 Lu at 2.94 Å", "Sn": "4 Rh (2 at 2.72 and 2 at 2.80 Å) and 6 Lu (2 at 3.10 and 4 at 3.23 Å)"}, "shortest_distances_of_other_pairs_Å": {"Sn–Sn": 3.51, "Lu–Lu": 3.64, "Rh–Rh": 3.64}, "lowest_mixture_of_other_formulas": [{"formula": "Lu2Rh3Sn2", "space_group": "R3m", "share_of_atoms": 0.583, "formation_energy_eV_per_atom": -0.918, "structure_is_by_analogy": true}, {"formula": "Lu2RhSn2", "space_group": "C2/m", "share_of_atoms": 0.417, "formation_energy_eV_per_atom": -0.814, "structure_is_from": "OQMD"}], "energy_above_that_mixture_meV_per_atom": -49}, "notes_on_the_results": {"notes": ["Learned potentials relaxed some other structures of this formula and put them higher, and DFT didn't calculate them, so one may still be lower. The nearest is in space group Pnma, and is estimated to lie about 30 meV per atom higher.", "The relaxed crystal is itself among the listed phases, one from the Materials Project, and the Materials Project or the COD lists a sample in its space group.", "No lower state came from starting with parallel or opposed spins."]}, "run_times": {"relaxation_and_ground_state": ["r²SCAN single point, 9 runs (9 atoms): from 14 s (250 k-points, light settings) to 30 s (250 k-points, spin-polarised, light settings) on 4 vCPUs (AMD EPYC), summing to 3.6 min.", "r²SCAN single point, 3 runs (18 atoms, spin-polarised, light settings): from 18 s (5×5×5 k-mesh) to 37 s (180 k-points) on 16 vCPUs (AMD EPYC), summing to 75 s.", "r²SCAN relaxation (9 atoms, 250 k-points, 5 steps): 26 s on 4 vCPUs (AMD EPYC).", "r²SCAN relaxation (9 atoms, 637 k-points, 5 steps): 18 s on 16 vCPUs (AMD EPYC).", "r²SCAN single point with band energies (9 atoms, 297 k-points, bands at 132 k-points): 20 s on 16 vCPUs (AMD EPYC).", "r²SCAN single point with density of states (9 atoms, 128 k-points, 1,024-point k-mesh for the density of states): 27 s on 4 vCPUs (AMD EPYC).", "r²SCAN+SOC single point with density of states (9 atoms, 128 k-points, 1,024-point k-mesh for the density of states): 37 s on 16 vCPUs (AMD EPYC).", "Together these used 58 vCPU-minutes."]}}